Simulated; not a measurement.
{"formula": "AlWO4", "space_group": "C2/m", "property": "barrier to an ion's migration", "of": {"ion": "O", "charge": -2, "mechanism": "vacancy", "path": "the easiest"}, "method": {"name": "r²SCAN+U (U = 3 eV on W) in a supercell, on paths from nudged elastic bands in the learned potential PET-MAD", "program": "The DFT code, with UPET 0.3.1 and ASE 3.30 for the paths", "known_error": "For doubly charged ions in crystals without moments we have compared only four barriers with measurements, which plain r²SCAN missed by 0.1 to 0.3 eV, three of them too low."}, "notes": ["The barrier is the least energy, above the lowest form of one isolated vacancy, at which the hops that were found join into an endless path. The energy to make the vacancy, its binding to other defects, and zero-point motion are left out.", "The supercell has 72 atoms and repeats every 9.1 Å, with the crystal's lattice held. The vacancy is made by removing O²⁻, against a uniform background charge, so no polaron goes with it.", "The potential's own values come from structures that the learned potential PET-MAD relaxed and DFT didn't. The potential was trained on r²SCAN, and has no notion of charge.", "An element's sites are numbered in the order in which the structure lists them.", "Fixed settings of the search for hops, unless a run says otherwise: BFGS relaxes the defect's forms to 0.015 eV/Å or for 150 steps, whichever comes first. A band starts with 5 to 9 images between its ends, and has springs of 1 eV/Å² and the improved tangent. FIRE moves it to 0.3 eV/Å or for 25 steps, and then, with its top image climbing and looser limits for the others, to 0.04 eV/Å or for 80 steps. A band that passes a resting place is split there. A top image that hasn't settled is then moved on its own, by BFGS. A hop is given up if its ends relax to other places, if over 0.12 eV/Å is left on its top image, or if an atom jumps over 2.2 Å between images. In a larger cell BFGS relaxes each form and saddle to 0.01 eV/Å or for 110 steps, with a saddle kept from moving along its band. Any band still running 120 minutes into the search is stopped, and so is any relaxation at 180 minutes.", "Fixed settings of DFT's correction of a hop: it takes up to 10 quasi-Newton steps, which start from the potential's force constants and move no atom over 0.2 Å. They end once the next is predicted to change the energy by under 0.02 eV, or 0.06 after the last that is allowed, and that change is added. A saddle whose first forces reach 0.15 eV/Å (rms) is also tested by a step off it, if any step is left.", "The values leave out spin–orbit coupling.", "The remaining notes are on the crystal's structure and ground state.", "In our tests on oxides, the gap in r²SCAN with a U missed measured ones by 0.5 eV on average, and was about as often too wide as too narrow."], "caution": "Some of these results are doubtful; see the notes after them.", "structure": {"cell": {"a": 9.114, "b": 5.726, "c": 4.563, "beta": 92.34}, "sites": [["Al", "4i", 0.2393, 0, 0.5107], ["W", "4g", 0, 0.272, 0], ["O", "4i", 0.0972, 0, 0.8008], ["O", "4i", 0.3849, 0, 0.2219], ["O", "8j", 0.1506, 0.2544, 0.3028]], "relaxed_in": "r²SCAN+U (U = 3 eV on W)", "starting_structure": "a measured one from the Crystallography Open Database"}, "values": {"barrier_eV": 1.26, "path_crosses_the_crystal": "along b", "hops_calculated_in_DFT": [{"between": "O3 and O3", "length_Å": 2.81, "direction": "along b", "saddle_above_the_lowest_form_eV": 1.19}, {"between": "O3 and O1", "length_Å": 2.71, "direction": "along ⟨221⟩", "saddle_above_the_lowest_form_eV": 1.26}], "energy_above_the_lowest_form_eV": {"O3": 0.0, "O2": 0.27, "O1": 0.39}, "neighbours_of_the_moving_ion": {"at_the_limiting_saddle": "1 W at 1.83 Å and 1 Al at 2.21 Å", "nearest_other_atom_there": "O at 2.42 Å", "nearest_W_there_had_they_not_moved": "1.62 Å", "nearest_W_when_it_is_on_its_lattice_site": "2 at 2.03 Å"}, "by_the_learned_potential_alone": {"barrier_without_size_correction_eV": 1.32, "energies_along_the_limiting_hop_without_size_correction_eV": [0.0, 0.41, 1.04, 1.32, 1.01, 0.54, 0.28], "limiting_hop_bows_by_Å": 0.2}}, "ground_state": {"method": "r²SCAN+U", "program": "dft", "energy_above_hull_meV_per_atom": 0, "magnetic_order": "none"}, "notes_on_the_results": {"notes": ["As the potential relaxes it in this supercell, without DFT, the vacancy is lowest at O3. It is 0.17 eV higher at O2 and 0.28 eV higher at O1.", "The barrier isn't corrected for the strain between the defect and its periodic copies, which is often worth 0.1 eV. The potential's correction, from a cell of 288 atoms (13.5 Å), wasn't applied, since its energies, on structures that it relaxed and DFT didn't, shift there against each other by up to 0.14 eV, which for an anion's vacancy may come from a change of its charge in the potential, and not from strain. By a sum over point charges, the charge's interaction with its copies makes the barrier too high by about 0.7 eV divided by the static permittivity, which wasn't calculated.", "On the potential's vacancy and saddle, r²SCAN+U found forces of 0.35 eV/Å (rms). Relaxing them in r²SCAN+U moved atoms by up to 0.05 Å. That took 1 step for the vacancy and 1 step for the saddle.", "By the potential alone, on structures that it relaxed and with its size corrections, joining hops into one network in the (2 0 −1) plane takes 0.51 eV more than its own easiest path.", "Joining hops into one network in all three directions takes 1.90 eV, by a calculation that rests partly on structures which only the potential relaxed.", "In the supercell the potential has 1.32 eV for the saddle that limits its own easiest path, and on the same structures, with no atom moved, a second potential, PET-OMat, has 1.42 eV.", "The search follows a limited number of forms and hops, and can miss a lower path. Of 22 candidate hops, 14 were followed to a saddle.", "The remaining notes are on the crystal's structure and ground state.", "One compound that might be among its lowest competing phases, W₈O₂₁ (from the Materials Project, space group Pbam, with 116 atoms in its primitive cell), went uncalculated, so the energy above the hull may be too low."]}, "run_times": {"this_property": ["The learned potential PET-MAD, relaxations and nudged elastic bands for a vacancy's hops (71 atoms, at least 14 paths, minima and saddles relaxed again with 287 atoms): 14 min on 16 vCPUs (AMD EPYC).", "The learned potential PET-MAD, finite-difference Hessian to precondition DFT's steps, 5 runs (71 atoms): 78 to 81 s each on 4 vCPUs (AMD EPYC), summing to 6.6 min.", "r²SCAN+U single point, 14 runs (71 atoms, 1 k-point, charged cell): 11 to 36 s each on 4 vCPUs, summing to 5.2 min.", "Together these used 4.5 vCPU-hours."]}}